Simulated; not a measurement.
{"step": "SiBr* → Br* + Si*", "face": "TiSi(210)", "about": "Part of a network of reactions for the thermal atomic layer deposition of TiSi on itself. The slab was cut from the crystal at rev-vdW-DF2's lattice (a = 6.520, b = 3.632, c = 4.994 Å), and is 8.2 Å thick, with its lowest 56% of atoms held and Si outermost. In rev-vdW-DF2 it had the lowest surface energy of 38 endings of 9 low-index faces that aren't polar, each in its smallest cell, at chemical potentials midway between those of the film's equilibria with its two neighbouring solids. In rev-vdW-DF2's tests of this slab with Cl, CO and an adatom, a finer k-mesh than the energies' moved an energy of adsorption by up to 0.005 eV (0.3%), a wider cell (where the site was the same) by 0.006 eV (0.4%), and more held layers by 0.03 eV (1.6%), where the percentages are of those energies' mean size.", "method": "Plane-wave PAW DFT in our DFT code. rev-vdW-DF2 made the structures and vibrations, from starts that learned potentials proposed, and r²SCAN+rVV10, optB88-vdW and RPBE are single points on those structures. optB88-vdW is close kin to rev-vdW-DF2, so their agreement shows little, and RPBE has no dispersion, so it binds large fragments too weakly. A star marks what is adsorbed. Each fragment is alone in its cell on a clean face, where a film that grows is crowded and rough. Energies are electronic, with no zero-point energy unless they say so. The slab is Ti32Si32, with its lowest 36 atoms held, in a cell of 0.97 nm² by 25 Å, with a dipole correction. Its k-mesh is 2×2 shifted for structures and 3×3 shifted for energies, which are extrapolated from a Gaussian smearing of 0.2 eV. Each energy had a search for lower electronic states. rev-vdW-DF2's also tested for a magnet, and the other methods have spin only where it found one. Wavenumbers are with the slab held still, so by the reduced mass the stretch of a bond to one of its atoms is too low, by up to about half where that atom is much the lighter. Reactants and products are each at their lowest found, and apart, from runs that aren't among those timed here. Atoms count as bonded within 1.22 times the sum of their covalent radii plus 0.1 Å, and hollows of different stacking aren't told apart.", "search": "The learned potential PET-MAD began 18 scans and 40 guesses with the bonds half made, and refined the lowest, which it also tried at 24 other places. Another learned potential climbed from 32 copies of the lowest tops. DFT tried 3 of the lowest paths, and a lower one may exist. Moves between sites and conformers are taken to be faster than the step. One calculator jumped between all these structures, which is the likely cause of any warning on its trajectory's energy.", "known_errors": ["Against 15 barriers of small molecules on Ru, Rh, Ir and NiAl, derived from measurements (three are those of functionals that match molecular beams, one of them RPBE), the mean absolute error was 0.41 eV (46% of the mean size) in rev-vdW-DF2, 0.50 (55%) in r²SCAN+rVV10, 0.35 (39%) in optB88-vdW and 0.16 (18%) in RPBE. On average rev-vdW-DF2 put the 7 from the gas 0.56 eV (77%) too low, the 5 splittings on the surface 0.29 eV (31%) too low and the 3 recombinations 0.28 eV (22%) too high. In rev-vdW-DF2, 29 differences between them of over 0.2 eV (0.87 on average) were 58% off, and 86% had the right sign. So rev-vdW-DF2 missed our pass mark (0.2 eV and 25%, with differences under 50% off and 85% right in sign). RPBE met it. Trends between faces are barely tested. No measured case had a halogen, a precursor or a large ligand, or was on Mo or a silicide.", "A random 162 steps were searched again on PET-MAD alone, about three times as hard and from another seed. In rev-vdW-DF2 its top was over 0.1 eV lower (about 14% of a typical barrier) in 24, and that much higher in 11. Only 10 of the lower ones were converged saddles that lead to the products, and those were at most 0.5 eV lower.", "As a test of the program alone, VASP made r²SCAN+rVV10 single points on the same structures for 1099 steps of smaller fragments without spin. Its barriers differed from our DFT code's by a mean 0.004 eV (0.6% of their mean size), and by at most 0.03."], "outcome": "The top is a saddle that was converged on DFT's forces, with a negative curvature along its mode. DFT relaxations from its two sides gave the structures before and after it. Those could stop at 0.05 eV/Å, so either may be a shelf and no true minimum.", "top_above_the_reactants_eV": {"rev-vdW-DF2": 0.06, "r²SCAN+rVV10": 0.09, "optB88-vdW": 0.08, "RPBE": 0.11, "range": "0.05 eV, of values near zero (0.03 eV without RPBE)"}, "reaction_energy_eV": {"rev-vdW-DF2": -0.24, "r²SCAN+rVV10": -0.33, "optB88-vdW": -0.24, "RPBE": -0.3, "range": "0.09 eV, 32% of their mean size (0.09 eV without RPBE)", "signs": "agree"}, "rates": {"about": "By transition-state theory, at kT/h over the highest in free energy of the top and the two sides, with no tunnelling, diffusion or count of equivalent paths. Where two fragments meet, a constant is per site, and is to be multiplied by both coverages. The adsorbate's atoms vibrate harmonically on a rigid slab, with imaginary modes and those under 50 cm⁻¹ raised to that, which understates the entropy of what is loosely bound.", "°C": [200, 300, 400], "forward": {"rev-vdW-DF2_zero_point_change_to_the_top_eV": -0.01, "rev-vdW-DF2_prefactor_over_the_top_at_300_°C_per_s": "3.8e+12", "log10_rate_constant_per_s": {"rev-vdW-DF2": [12.0, 12.1, 12.2], "r²SCAN+rVV10": [11.8, 11.9, 12.0], "optB88-vdW": [11.8, 12.0, 12.1], "RPBE": [11.5, 11.7, 11.8], "range": [0.5, 0.4, 0.4], "range_without_RPBE": [0.2, 0.2, 0.2]}}, "backward": {"rev-vdW-DF2_zero_point_change_to_the_top_eV": -0.01, "rev-vdW-DF2_prefactor_over_the_top_at_300_°C_per_s": "1.9e+12", "log10_rate_constant_per_s": {"rev-vdW-DF2": [9.1, 9.7, 10.1], "r²SCAN+rVV10": [7.9, 8.7, 9.2], "optB88-vdW": [9.0, 9.5, 10.0], "RPBE": [8.0, 8.8, 9.3], "range": [1.2, 1.0, 0.9], "range_without_RPBE": [1.2, 1.0, 0.9]}}}, "in_rev-vdW-DF2": {"apart": {"SiBr*": "Si to 1 Si and 2 Ti; Br to 1 Ti", "Br*": "Br to 1 Ti", "Si*": "Si to 2 Si and 3 Ti"}, "along_the_path": {"before": {"eV_against_the_top_on_the_structures_mesh": -0.02, "parting_Si1–Br2_Å": 2.54, "bonded": "Si to 1 Si and 3 Ti; Br to 1 Ti"}, "top": {"eV_against_the_top_on_the_structures_mesh": 0.0, "parting_Si1–Br2_Å": 2.83, "bonded": "Si to 2 Si and 2 Ti; Br to 1 Ti"}, "after": {"eV_against_the_top_on_the_structures_mesh": -0.05, "parting_Si1–Br2_Å": 3.62, "bonded": "Si to 2 Si and 2 Ti; Br to 1 Ti"}}, "at_the_top": {"bonds_to_the_slab_Å": {"Si1–Ti(s)": [2.49, 2.65], "Si1–Si(s)": [2.54, 2.81], "Br2–Ti(s)": [2.53]}, "own_bonds_Å": {"Si1–Br2": 2.83}, "bader_charge_e": -0.69, "bader_charges_e": {"Si1": -0.15, "Br2": -0.54}, "work_function_eV": {"clean": 4.59, "with_it": 5.0}, "d_band_centre_of_the_bonded_atoms_when_clean_eV": 1.03, "largest_move_of_a_slab_atom_Å": 0.27, "wavenumbers_cm-1": "21i 48 83 155 185 267", "structure_Å": "Si1 0.00 0.00 1.21; Br2 -0.01 -2.63 2.26; Si(s) -0.94 -1.15 -0.84; Ti(s) 1.41 0.03 -0.84; Ti(s) -1.58 1.41 -0.38; Si(s) 0.74 2.42 -0.01; Ti(s) 0.68 -2.96 -0.15"}}, "run_times": ["a search for a fragment's poses with the learned potential PET-MAD (66 atoms): 110 s on 16 vCPUs (AMD EPYC).", "a search for a step's saddles with the learned potential PET-MAD (66 atoms): 381 s on 16 vCPUs (Intel Xeon).", "rev-vdW-DF2 search for a saddle and its ends in our DFT code, with the learned potential PET-MAD choosing the steps (66 atoms): 353 s on 16 vCPUs (AMD EPYC).", "rev-vdW-DF2 relaxation of a slab in our DFT code (64 atoms): 52 s on 16 vCPUs (Intel Xeon).", "rev-vdW-DF2 single point on a slab in our DFT code, with a search for lower electronic states, 3 runs (64 to 66 atoms): 60 to 280 s each on 16 vCPUs (AMD EPYC, Intel Xeon).", "r²SCAN+rVV10 single point on a slab in our DFT code, with a search for lower electronic states, 2 runs (64 to 66 atoms): 95 to 346 s each on 16 vCPUs (AMD EPYC, Intel Xeon).", "optB88-vdW single point on a slab in our DFT code, with a search for lower electronic states, 2 runs (64 to 66 atoms): 72 to 74 s each on 16 vCPUs (Intel Xeon).", "RPBE single point on a slab in our DFT code, with a search for lower electronic states, 2 runs (64 to 66 atoms): 31 to 32 s each on 16 vCPUs (Intel Xeon).", "searches for saddles and their ends with a learned potential, and not DFT (66 atoms): 14 s on one shared H100.", "rev-vdW-DF2 force constants of an adsorbate by finite differences in our DFT code (66 atoms): 199 s on 16 vCPUs (Intel Xeon)."]}